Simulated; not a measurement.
{"formula": "Rb2PaI8", "space_group": "C2/m", "property": "relaxed structure and formation energy", "method": {"name": "r²SCAN+rVV10", "program": "dft", "known_error": "On compounds of Pa to Cm in our tests, with or without rVV10, it missed over 50 measured formation enthalpies by 0.07 to 0.08 eV per atom and 147 volumes by 2.2% on average. Its competing phases and elements may have used any of our builds. Put on one zero, their energies agreed within 0.13 meV per atom in nine of ten, but about one magnetic run in fifty ended in another state."}, "notes": ["The values with spin–orbit coupling rest on a further run, with no atom moved. All the others leave it out. With Pa to Cm we haven't tested the coupling's effect on the formation energy against measurement, and it can differ much between functionals and between programs.", "The hull is built from a list of measured and predicted phases of these elements, in the same method. Most of those were relaxed by a learned potential and then loosely by DFT, which in a few left the potential's cell as it was.", "In our tests the cohesive energies of Th to Cm missed by up to 1 eV per atom.", "The states at the Fermi level are averaged over about 0.1 eV.", "A label such as I1 counts that element's sites, in the structure's order.", "The formation energy is relative to bcc Rb, tetragonal Pa and solid I₂.", "Our list of phases has no other structure of this formula, so none was compared.", "Few compounds of Pa have been made, so a missing competing phase is likelier than usual.", "Protactinium has no stable isotope, so this crystal is radioactive."], "caution": "Some of these results are doubtful; see the notes after them.", "values": {"formation_energy_eV_per_atom": -1.121, "energy_above_hull_meV_per_atom": 84, "cohesive_energy_eV_per_atom": 2.95, "band_gap_eV": 0.0, "states_at_fermi_level_per_eV_per_atom": 0.31, "unenhanced_sommerfeld_coefficient_mJ_per_K2_per_mol_of_atoms": 0.73, "density_g_per_cm3": 4.13, "volume_Å3_per_atom": 51.74, "magnetic_order": "none", "formation_energy_with_spin_orbit_eV_per_atom": -1.124, "band_gap_with_spin_orbit_eV": 0.0, "states_at_fermi_level_with_spin_orbit_per_eV_per_atom": 0.35, "dimensions_of_bonding": 3, "is_polar": false, "nearest_neighbours_Å": {"Pa–I": 2.94, "I–I": 3.26, "Rb–I": 3.5}, "neighbours": {"Rb": "8 I (6 at 3.50 to 3.76 and 2 at 4.40 Å)", "Pa": "6 I (4 at 2.94 and 2 at 2.97 Å) [PaI₆ octahedron]", "I1": "1 Pa at 2.97 Å and 2 Rb at 3.74 and 3.76 Å", "I2": "2 I at 3.26 and 3.43 Å and 2 Rb at 3.50 and 3.55 Å", "I3": "1 Pa at 2.94 Å and 2 Rb at 3.67 and 4.40 Å"}, "lowest_mixture_of_other_formulas": [{"formula": "RbPaI6", "space_group": "C2/m", "share_of_atoms": 0.727, "formation_energy_eV_per_atom": -1.217, "structure_is_from": "Alexandria"}, {"formula": "RbI3", "space_group": "Pnma", "share_of_atoms": 0.182, "formation_energy_eV_per_atom": -0.905, "structure_is_from": "the Materials Project"}, {"formula": "RbI", "space_group": "Fm-3m", "share_of_atoms": 0.091, "formation_energy_eV_per_atom": -1.71, "structure_is_from": "the Materials Project"}], "energy_above_that_mixture_meV_per_atom": 84}, "structure": {"cell": {"a": 15.137, "b": 11.734, "c": 6.664, "beta": 105.9}, "sites": [["Rb", "4i", 0.29, 0, 0.9189], ["Pa", "2a", 0, 0, 0], ["I", "4i", 0.1719, 0, 0.3474], ["I", "4i", 0.4894, 0, 0.7369], ["I", "8j", 0.083, 0.179, 0.802]], "relaxed_in": "r²SCAN+rVV10", "before_relaxation": {"source": "a calculated one from the Alexandria database", "space_group": "C2/m", "cell": {"a": 15.397, "b": 12.983, "c": 6.842, "beta": 103.81}, "sites": [["Rb", "4i", 0.2911, 0, 0.8949], ["Pa", "2a", 0, 0, 0], ["I", "4i", 0.167, 0, 0.3257], ["I", "4i", 0.4988, 0, 0.7435], ["I", "8j", 0.0791, 0.1625, 0.7969]]}}, "notes_on_the_results": {"notes": ["DFT reaches this structure both by itself and after a learned potential has taken the relaxation's first steps. No distortion of lower symmetry was looked for, except any that an order of spins or orbitals brings, so the crystal may be unstable against one.", "The crystal's strongest bonds, judged by their lengths, formed layers before its relaxation, and now form a three-dimensional network. A bond that joins them, Rb–I, has shortened from 5.06 to 4.40 Å.", "The relaxation ended with a net 0.06 μB in its cell of 11 atoms, which counts as only a trace, so the final run had no spin.", "In our runs, under 1% of the halogen-rich crystals that began from a measured structure were metals without moments. So the real crystal may distort, split its valences or take moments, and have a gap, though HSE06 seldom opened one in such a metal's own structure."]}, "run_times": {"relaxation_and_ground_state": ["The learned potential PET-MAD, first guess at the structure, which DFT may not use (11 atoms): 14 s on 4 vCPUs (AMD EPYC).", "r²SCAN+rVV10 single point, 2 runs (11 atoms, 18 k-points, spin-polarised): 31 to 90 s each on 4 vCPUs (Intel Xeon).", "r²SCAN+rVV10 single point, 2 runs (11 atoms, 60 k-points, light settings): 8 s and 15 s (spin-polarised) on 16 vCPUs (Intel Xeon).", "r²SCAN+rVV10 relaxation, 6 runs (11 atoms): from 17 s (30 k-points, 6 steps) to 3.0 min (75 k-points, spin-polarised, 12 steps) on 16 vCPUs (Intel Xeon), summing to 7.4 min.", "r²SCAN+rVV10 single point with band energies (11 atoms, 80 k-points, bands at 133 k-points): 11 s on 16 vCPUs (AMD EPYC).", "r²SCAN+rVV10 single point with density of states (11 atoms, 36 k-points, 288-point k-mesh for the density of states): 15 s on 16 vCPUs (Intel Xeon).", "r²SCAN+rVV10+SOC single point with density of states (11 atoms, 36 k-points, 288-point k-mesh for the density of states): 62 s on 16 vCPUs (Intel Xeon).", "Together these used 2.6 vCPU-hours."]}}